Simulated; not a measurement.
{"formula": "KMnF3", "space_group": "Pm-3m", "property": "the elastic constants, and the bulk, shear and Young's moduli", "method": {"name": "small strains, starting from the crystal as relaxed in vdW-DF-cx", "program": "VASP 6.6.1", "run_in": "vdW-DF-cx", "as_run": ["VASP strained the relaxed crystal, in vdW-DF-cx."], "in_general": "The cell is strained slightly along each independent direction, its atoms are relaxed, and the elastic constants are read from the stresses, in the ground state's own method and magnetic order. The moduli are Hill's means for a dense polycrystal at 0 K. They say how a perfect crystal gives at first, and nothing of when it yields or breaks. Our DFT code, VASP or ABINIT gives the forces and stresses, and our own scripts fit the constants to them. Outside our DFT code they also relax the atoms, and they correct VASP's stress for its cutoff."}, "notes": ["VASP strained the relaxed crystal, in vdW-DF-cx."], "structure": {"cell": {"a": 4.191}, "sites": [["K", "1a", 0, 0, 0], ["Mn", "1b", 0.5, 0.5, 0.5], ["F", "3c", 0, 0.5, 0.5]], "relaxed_in": "vdW-DF-cx", "starting_structure": "a measured one from the Crystallography Open Database"}, "values": {"bulk_modulus_in_GPa": 65, "shear_modulus_in_GPa": 29, "Young's_modulus_in_GPa": 76}, "notes_on_the_results": {"notes": ["Elastic constants in GPa (atoms relaxed under strains of about 1%): C₁₁ = 114, C₁₂ = 39.8, C₄₄ = 24.4.", "A polycrystal, by Hill's mean: bulk modulus 64.6 GPa, shear modulus 29.0 GPa, Young's modulus 75.6 GPa, Poisson's ratio 0.31."]}, "run_times": {"this_calculation": ["The learned potential PET-OMat, finite-difference Hessian to precondition DFT's relaxation, 3 runs (10 atoms): 1 s each on 4 vCPUs (AMD EPYC), summing to 3 s.", "VASP, vdW-DF-cx relaxation in a fixed cell for the elastic constants, 3 runs (10 atoms, 5×5×5 k-mesh, spin-polarised, 1 step): 82 s to 2.6 min each on 16 vCPUs, summing to 6.0 min.", "Together these used 96 vCPU-minutes."]}}